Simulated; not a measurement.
{"formula": "Rb6AtCl5", "space_group": "C2/m", "property": "electric field gradients and quadrupole couplings", "method": {"name": "r²SCAN+rVV10", "program": "dft", "known_error": "In our tests on 74 crystals, 83 quadrupole couplings of various elements lay typically 10% from the measured ones, and within 25% four times in five, though small ones can be far off."}, "notes": ["The gradients are for atoms at rest. Vzz is the tensor's principal value of largest size. A coupling is the size of eQVzz/h, for the isotope's tabulated quadrupole moment Q (Stone, IAEA, INDC(NDS)-0833, 2021). A site's number counts its element's sites in the structure's order.", "Spin–orbit coupling is left out, which can move the gradients at and beside At. In our tests it moved some heavy elements' by next to nothing, and Bi's in Bi₂Se₃ by over half.", "We haven't compared a gradient at At with measurement, so the known error doesn't cover it.", "The remaining notes are on the crystal's structure and ground state.", "Nearly all the compounds of At from which the hull is built are copies of like elements' compounds, so a missing competing phase is likelier than usual.", "Spin–orbit coupling, left out unless a result names it, is strong in At. In our r²SCAN tests it raised four astatides' formation energies by 0.2 eV per At atom, lowered KAtF₄'s by as much, and narrowed the astatides' gaps by up to 0.9 eV.", "The gap in r²SCAN+rVV10 is typically 20 to 30% too narrow, by our tests.", "With spin–orbit coupling a gap in r²SCAN+rVV10 is usually too narrow, so it needn't be nearer the real one than the gap without."], "structure": {"cell": {"a": 8.234, "b": 14.236, "c": 8.218, "beta": 109.67}, "sites": [["Rb", "4i", 0.2683, 0, 0.7384], ["Rb", "8j", 0.2337, 0.3214, 0.7393], ["At", "2a", 0, 0, 0], ["Cl", "2d", 0, 0.5, 0.5], ["Cl", "4g", 0, 0.3324, 0], ["Cl", "4h", 0, 0.1602, 0.5]], "relaxed_in": "r²SCAN+rVV10", "starting_structure": "a guess, made by putting other elements into another crystal's structure, with its cell estimated from like compounds, by learned potentials and a fit to DFT's volumes"}, "values": {"sites": {"Rb1": {"Vzz_1e21_V_per_m2": -1.5, "asymmetry": 0.7, "isotope": "87Rb", "quadrupole_coupling_size_MHz": 4.86, "highest_NQR_line_MHz": 2.62}, "Rb2": {"Vzz_1e21_V_per_m2": -1.62, "asymmetry": 0.33, "isotope": "87Rb", "quadrupole_coupling_size_MHz": 5.23, "highest_NQR_line_MHz": 2.66}, "At": {"Vzz_1e21_V_per_m2": -2.13, "asymmetry": 0.13}, "Cl1": {"Vzz_1e21_V_per_m2": 1.31, "asymmetry": 0.55, "Vzz_axis": "along b", "isotope": "35Cl", "quadrupole_coupling_size_MHz": 2.58, "highest_NQR_line_MHz": 1.35}, "Cl2": {"Vzz_1e21_V_per_m2": 0.66, "asymmetry": 0.13, "Vzz_axis": "at 55° to its shortest bond (to Rb)", "isotope": "35Cl", "quadrupole_coupling_size_MHz": 1.3, "highest_NQR_line_MHz": 0.653}, "Cl3": {"Vzz_1e21_V_per_m2": 0.79, "asymmetry": 0.14, "Vzz_axis": "at 72° to its shortest bond (to Rb)", "isotope": "35Cl", "quadrupole_coupling_size_MHz": 1.57, "highest_NQR_line_MHz": 0.786}}}, "ground_state": {"method": "r²SCAN+rVV10", "program": "dft", "energy_above_hull_meV_per_atom": 26, "magnetic_order": "none"}, "notes_on_the_results": {"notes": ["By Löwdin's projections, Cl1's p orbital along the axis of Vzz holds 1.93 electrons, and the two across it 1.94 each on average; Cl2's p orbital along the axis of Vzz holds 1.93 electrons, and the two across it 1.94 each on average; Cl3's p orbital along the axis of Vzz holds 1.94 electrons, and the two across it 1.94 each on average. These counts move charge from anions to cations, so they compare only between sites with like neighbours, and to about 0.03 electron. In our tests an imbalance of under 0.2 electron followed the gradient poorly."]}, "run_times": {"this_property": ["r²SCAN+rVV10 single point with electric field gradients (12 atoms, 100 k-points): 13 s on 16 vCPUs (Intel Xeon).", "r²SCAN+rVV10 single point (12 atoms, 100 k-points): 27 s on 16 vCPUs (Intel Xeon).", "Together these used 11 vCPU-minutes."]}}